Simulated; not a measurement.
{"material": "GaN with Sc on 16.7% of the cation sites, with the dopants filling whole columns along c, stress-free", "series": ["GaN with 8 Sc on cation sites, in a cell of 48 formula units, stress-free: the dopants' arrangement changes", "GaN with n Sc on cation sites, in a cell of 48 formula units, with the dopants filling whole columns along c, stress-free: the number n changes"], "method": "Plane-wave PAW DFT in our DFT code, with static nuclei, in a neutral periodic cell of 48 formula units, Ga40Sc8N48. Structures were searched with the learned potential PET-MAD, which also proposed the steps, and relaxed on r²SCAN+rVV10's forces at the k-point (¼, ¼, ¼). Values in r²SCAN, PBEsol and LDA are each relaxed again in that functional, on its own lattice, and HSE06's are single points on the r²SCAN+rVV10 structures. Energies, gaps and charges are taken on four k-points that include Γ, after a search for lower electronic states, which also tries spin in the main method, and in the others if the gap is narrow. A gap is between the last filled and the first empty level there, a defect's included. The smooth cutoff is centred at 570 eV, or 510 eV in HSE06. The cell's size and c/a are free, and it keeps its hexagonal shape. Coordinations are Hoppe's effective ones, with their weighted bond lengths. The dopants' and vacancies' sites aren't searched again in the reversed state, so it can differ in energy. Uniform reversal is a climbing elastic band on which the columns of atoms along c are held in step. The atoms are otherwise free. A barrier is its top over the starting state. That top wasn't tested for a second unstable direction, so a lower way may lie beside it. The polarisation is half the charge that a reversal moves along c, by Berry phases. Those phases, and the images' and the reversed state's energies, are at (¼, ¼, ¼). The steepest slope is the field along c at which the band's own path would run downhill throughout. Nothing is relaxed in a field, so it only estimates the intrinsic coercive field. Real films switch by nuclei and moving walls, at lower fields. The free path holds no atoms, and its barrier depends on the cell's size. It was searched with PET-MAD, on which its way between the saddles rests. The other methods have only the saddle that is highest in the main one.", "known_errors": ["The checks against measurements give mean differences, for r²SCAN+rVV10 unless another method is named. Our marks were set beforehand. A value's is in brackets, and changes between compositions or stresses have to be within 50% of their size, with 80% going the right way.", "The polarisation, against the remanent one of AlScN, AlBN, AlYN, AlGdN, GaScN and ZnMgO films: 7% off on 15 values (mark 10%); the changes are 37% off; 6 of 6 go the right way. This met our marks.", "The steepest slope of a uniform reversal's energy against its polarisation, in stress-free cells, against alloy films' coercive fields: 4.0 times as large on 9 values (mark 50%). This missed our marks. In clamped AlScN it's 6 times. Films switch by nuclei and moving walls.", "That slope's relative changes, against those of coercive fields: the changes are 39% off; 12 of 14 go the right way. This met our marks.", "Barriers have no measured values. Other dopants weren't checked, nor the effects of vacancies.", "VASP's r²SCAN+rVV10 differs by 1% on 6 barriers (of 228 meV per formula unit on average).", "In undoped crystals, on 24 barriers (of 409 meV per formula unit on average), the differences from the RPA are 3% for r²SCAN+rVV10, 4% for r²SCAN, 8% for PBEsol, 4% for LDA and 2% for HSE06.", "The free path is searched twice, the second time harder, and the lower sound one is kept. ", "Our DFT code warns that the Berry phases' mesh is coarse, but 2×2×4 k-points changed 7 polarisations by 0.2% at most.", "Another quasi-random arrangement of the dopants changed 12 uniform barriers by 4% on average, and 19 meV per formula unit at most."], "starting_state": {"r²SCAN+rVV10": {"a_A": 3.237, "c_A": 5.187, "c_over_a": 1.602, "mean_u": 0.3811, "least_and_most_buckling_of_a_column_A": [0.48, 0.66], "volume_per_cation_site_A3": 23.53, "by_element": {"Ga": {"coordination": 4.0, "bond_A": 1.949, "bader_charge_e": 1.66}, "Sc": {"coordination": 4.0, "bond_A": 2.08, "bader_charge_e": 1.9}, "N": {"coordination": 3.9, "bond_A": 1.965, "bader_charge_e": -1.7}}}, "gap_eV": {"r²SCAN+rVV10": 2.76, "HSE06": 3.61}}, "uniform_reversal": {"by the layered hexagonal structure": {"motion": "Each buckled layer flattens, and buckles the other way.", "barrier_meV_per_formula_unit": {"r²SCAN+rVV10": 344.0, "r²SCAN": 353.6, "PBEsol": 322.1, "LDA": 330.9, "HSE06": 350.1}, "polarisation_uC_per_cm2": {"r²SCAN+rVV10": 125.4, "r²SCAN": 125.0, "PBEsol": 125.4, "LDA": 127.8}, "steepest_slope_as_a_field_there_and_back_MV_per_cm": {"r²SCAN+rVV10": [33.8, 33.9], "r²SCAN": [34.3, 34.4], "PBEsol": [31.8, 31.9], "LDA": [32.9, 32.8]}, "reversed_state's_energy_meV_per_formula_unit": {"r²SCAN+rVV10": -0.1, "r²SCAN": 0.0, "PBEsol": -0.1, "LDA": -0.1}, "r²SCAN+rVV10": {"anions'_mean_travel_against_the_cations_A": 1.233, "effective_charge_of_an_anion_over_that_travel_e": -2.99, "images": {"charge_switched_uC_per_cm2": [0.0, 6.5, 16.2, 31.3, 54.8, 87.4, 125.5, 163.5, 196.0, 219.6, 234.7, 244.3, 250.9], "energy_meV_per_formula_unit": [0.0, 17.8, 65.3, 136.0, 223.7, 307.9, 344.1, 308.0, 223.8, 136.0, 65.2, 17.8, -0.1], "largest_force_left_eV_per_A": 0.04}}, "top": {"r²SCAN+rVV10": {"a_A": 3.379, "c_A": 4.597, "c_over_a": 1.361, "mean_u": 0.5, "least_and_most_buckling_of_a_column_A": [0.0, 0.0], "volume_per_cation_site_A3": 22.72, "by_element": {"Ga": {"coordination": 3.8, "bond_A": 1.972, "bader_charge_e": 1.69}, "Sc": {"coordination": 4.5, "bond_A": 2.114, "bader_charge_e": 1.91}, "N": {"coordination": 3.9, "bond_A": 1.992, "bader_charge_e": -1.73}}}, "gap_eV": {"r²SCAN+rVV10": 1.99, "HSE06": 2.78}}}}, "lowest_free_path_found": {"search": "PET-MAD relaxed 10 paths, towards 1 reversed state. The one that was kept, by its r²SCAN+rVV10 top, began as the route by the layered hexagonal structure, taken by single columns. It has 20 high summits in PET-MAD, of which r²SCAN+rVV10 refined 1.", "barrier_meV_per_formula_unit": {"r²SCAN+rVV10": 101.3, "r²SCAN": 96.0, "PBEsol": 94.3, "LDA": 100.2, "HSE06": 92.9}, "r²SCAN+rVV10": {"barrier_eV_per_cell": 4.86, "barrier_over_the_lowest_uniform_one": 0.29, "columns_at_the_top": {"under a fifth of the way": 8, "on their way": 1, "over four fifths of the way": 15}}, "top": {"r²SCAN+rVV10": {"a_A": 3.252, "c_A": 5.247, "c_over_a": 1.613, "mean_u": 0.5358, "least_and_most_buckling_of_a_column_A": [-0.68, 0.69], "volume_per_cation_site_A3": 24.03, "by_element": {"Ga": {"coordination": 3.9, "bond_A": 1.945, "bader_charge_e": 1.66}, "Sc": {"coordination": 4.0, "bond_A": 2.08, "bader_charge_e": 1.9}, "N": {"coordination": 3.9, "bond_A": 1.961, "bader_charge_e": -1.7}}}, "gap_eV": {"r²SCAN+rVV10": 2.44, "HSE06": 3.27}}}, "changes": {"from": "GaN with Sc on 16.7% of the cation sites, stress-free", "the barrier to uniform reversal by the layered hexagonal structure, in meV per formula unit": {"r²SCAN+rVV10": 8.1, "r²SCAN": 8.3, "PBEsol": 6.8, "LDA": 7.4, "HSE06": 8.1, "methods_agree_on_the_sign": "yes"}, "the barrier on the lowest free path found, in meV per formula unit": {"r²SCAN+rVV10": -1.9, "r²SCAN": -1.8, "PBEsol": -1.9, "LDA": -2.4, "HSE06": -1.7, "methods_agree_on_the_sign": "too close to tell"}, "the polarisation that reverses by the layered hexagonal structure, in μC/cm²": {"r²SCAN+rVV10": -0.8, "r²SCAN": -0.7, "PBEsol": -0.7, "LDA": -0.7, "methods_agree_on_the_sign": "yes"}}, "r²SCAN+rVV10_structure_at_the_top_by_the_layered_hexagonal_structure": {"cell_A": [[10.136, 0.0, 0.0], [0.0, 11.704, 0.0], [0.0, 0.0, 9.193]], "fractional_positions": {"Ga": "0.9962 0.0012 0.9703; 0.1630 0.2521 0.9702; 0.0018 0.1671 0.2202; 0.1631 0.4180 0.2202; 0.9962 0.0012 0.4703; 0.1630 0.2521 0.4702; 0.0018 0.1671 0.7202; 0.1631 0.4180 0.7202; 0.9946 0.4989 0.9703; 0.1597 0.7526 0.9702; 0.0015 0.6656 0.2203; 0.1616 0.9168 0.2202; 0.9946 0.4989 0.4703; 0.1597 0.7526 0.4702; 0.0015 0.6656 0.7203; 0.1616 0.9168 0.7202; 0.5041 0.2467 0.9703; 0.3311 0.1667 0.2202; 0.5041 0.2467 0.4703; 0.3311 0.1667 0.7202; 0.5008 0.7534 0.9703; 0.3275 0.6741 0.2202; 0.5001 0.9193 0.2203; 0.5008 0.7534 0.4703; 0.3275 0.6741 0.7202; 0.5001 0.9193 0.7203; 0.6718 0.9977 0.9703; 0.8340 0.2474 0.9703; 0.6704 0.1602 0.2203; 0.8392 0.4110 0.2203; 0.6718 0.9977 0.4703; 0.8340 0.2474 0.4703; 0.6704 0.1602 0.7203; 0.8392 0.4110 0.7203; 0.6723 0.4970 0.9703; 0.8363 0.7510 0.9703; 0.8379 0.9181 0.2203; 0.6723 0.4970 0.4703; 0.8363 0.7510 0.4703; 0.8379 0.9181 0.7203", "Sc": "0.3315 0.0006 0.9703; 0.5045 0.4107 0.2203; 0.3315 0.0006 0.4703; 0.5045 0.4107 0.7203; 0.3279 0.5053 0.9703; 0.3279 0.5053 0.4703; 0.6689 0.6684 0.2203; 0.6689 0.6684 0.7203", "N": "0.0003 0.0032 0.2203; 0.1666 0.2517 0.2202; 0.9999 0.1659 0.4702; 0.1552 0.4149 0.4702; 0.0003 0.0032 0.7203; 0.1666 0.2517 0.7202; 0.9999 0.1659 0.9702; 0.1552 0.4149 0.9702; 0.9993 0.5000 0.2203; 0.1620 0.7523 0.2202; 0.9982 0.6639 0.4703; 0.1546 0.9149 0.4702; 0.9993 0.5000 0.7203; 0.1620 0.7523 0.7202; 0.9982 0.6639 0.9703; 0.1546 0.9149 0.9702; 0.3298 0.9999 0.2203; 0.5026 0.2360 0.2203; 0.3319 0.1767 0.4702; 0.5066 0.4136 0.4703; 0.3298 0.9999 0.7203; 0.5026 0.2360 0.7203; 0.3319 0.1767 0.9702; 0.5066 0.4136 0.9703; 0.3273 0.5061 0.2202; 0.4912 0.7557 0.2203; 0.3305 0.6807 0.4702; 0.5097 0.9163 0.4703; 0.3273 0.5061 0.7202; 0.4912 0.7557 0.7203; 0.3305 0.6807 0.9702; 0.5097 0.9163 0.9703; 0.6700 0.9960 0.2203; 0.8350 0.2460 0.2203; 0.6695 0.1633 0.4703; 0.8341 0.4125 0.4703; 0.6700 0.9960 0.7203; 0.8350 0.2460 0.7203; 0.6695 0.1633 0.9703; 0.8341 0.4125 0.9703; 0.6798 0.4942 0.2203; 0.8438 0.7552 0.2203; 0.6676 0.6657 0.4703; 0.8350 0.9158 0.4703; 0.6798 0.4942 0.7203; 0.8438 0.7552 0.7203; 0.6676 0.6657 0.9703; 0.8350 0.9158 0.9703"}}, "run_times": ["one route's r²SCAN+rVV10 relaxations and elastic bands in our DFT code, with starts and steps from PET-MAD (96 atoms): 514 s on 8 vCPUs (AMD EPYC).", "a search for paths with PET-MAD, and its r²SCAN+rVV10 saddles in our DFT code, 2 runs (96 atoms): 1,819 to 4,259 s each on 16 vCPUs (AMD EPYC, Intel Xeon).", "r²SCAN+rVV10 single points in our DFT code, with a search for lower electronic states and Bader charges (96 atoms): 1,470 s on 8 vCPUs (Intel Xeon).", "the phases, bands and saddle relaxed again in r²SCAN, in our DFT code, with steps from PET-MAD (96 atoms): 853 s on 8 vCPUs (Intel Xeon).", "r²SCAN single points in our DFT code, with a search for lower electronic states (96 atoms): 1,197 s on 8 vCPUs (Intel Xeon).", "the phases, bands and saddle relaxed again in PBEsol, in our DFT code, with steps from PET-MAD (96 atoms): 480 s on 8 vCPUs (Intel Xeon).", "PBEsol single points in our DFT code, with a search for lower electronic states (96 atoms): 195 s on 8 vCPUs (Intel Xeon).", "the phases, bands and saddle relaxed again in LDA, in our DFT code, with steps from PET-MAD (96 atoms): 655 s on 8 vCPUs (Intel Xeon).", "LDA single points in our DFT code, with a search for lower electronic states (96 atoms): 104 s on 8 vCPUs (AMD EPYC).", "HSE06 single points in our DFT code, with a search for lower electronic states (96 atoms): 2,152 s on 16 vCPUs (Intel Xeon).", "r²SCAN+rVV10 single points in our DFT code, with a search for lower electronic states and Berry phases (96 atoms): 514 s on 16 vCPUs (AMD EPYC).", "r²SCAN single points in our DFT code, with a search for lower electronic states and Berry phases (96 atoms): 940 s on 8 vCPUs (Intel Xeon).", "PBEsol single points in our DFT code, with a search for lower electronic states and Berry phases (96 atoms): 233 s on 8 vCPUs (Intel Xeon).", "LDA single points in our DFT code, with a search for lower electronic states and Berry phases (96 atoms): 90 s on 8 vCPUs (AMD EPYC)."]}